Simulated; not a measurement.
{"film": "amorphous Zr₂Al₂O₇", "guest": "Mo", "charge": "+3", "method": "Plane-wave PAW DFT in our DFT code, at Γ, in fixed periodic cells with one added atom of the guest. Many starts were proposed by a learned potential, and r²SCAN found every structure here, with a cutoff of 330 eV, coarse grids and a held total spin. Energies are single points at those structures, with a free spin and the program's search for lower electronic states, in r²SCAN, r²SCAN+rVV10 and PBEsol at 570 eV, and in HSE06 and DD-PBE0 at 510 eV. (The cutoffs are smooth, and the program's warnings quote their upper ends, 10% higher.) Another method may prefer another site, spin or path than r²SCAN's. DD-PBE0 is PBE0 with 1/ε∞ of exact exchange, here 0.26. A full shell with a wide gap was tested for a magnetic state only in r²SCAN. There is no spin–orbit coupling, and no thermal or zero-point term. A cell's highest filled and lowest empty Kohn–Sham levels are given where they lie at the guest, shifted for its images, which can put them outside the gap.", "cells": "The film is modelled by 6 periodic cells, with no surface, which were chosen from 8 for a low energy and a wide gap. First the learned potential PET-MAD-S 1.6 quenched them from the melt at a median rate of about 60 K/ps, with springs to keep hot anions from pairing. r²SCAN, in an earlier build of our DFT code, then aged each by keeping whichever of over 100 local disturbances lowered it, and r²SCAN+rVV10 relaxed it to zero stress. This record uses 2 of them.", "check_against_measurements": "This film and charge haven't been checked. In the method's main check, which it missed, singly charged ions' barriers in SiO₂ and As₂Se₃ were about a quarter too low. Six looser comparisons were from 56% too low to 31% too high, and four disputed or doubtful measurements were missed by factors of 2 to 9.", "known_errors": "Cells' barriers scatter by a median 21% of their mean. A missed chain leaves a barrier too high, and a missed site too low. Searched twice as hard from another seed, 11 barriers under 2.8 eV moved by a mean of 7% (37% at worst). Higher ones are usually too high: 11 moved by a mean of 12% (39% at worst), mostly downwards. The RPA, at r²SCAN's structures, differed from 113 full shells' barriers by a mean of 4%, and VASP's r²SCAN from 14 barriers by 1%. In cells four times as large, 9 barriers at charge +1 moved by a mean of 1.4%, and 3 other saddles weren't found again. Real films have rarer and deeper traps, and other defects, than a few small cells do.", "film_alone": {"atoms_in_a_cell": {"Al": 20, "O": 70, "Zr": 20}, "density_g_per_cm3": 4.74, "r²SCAN_permittivity_at_Γ_as_a_median_of_three_cells": {"static": 15.85, "optical": 3.91}, "gap_at_Γ_eV": {"r²SCAN": 4.27, "r²SCAN+rVV10": 4.26, "PBEsol": 3.74, "HSE06": 5.4, "DD-PBE0": 6.26}}, "definitions": "A cell's barrier is the highest top on the lowest chain of hops found that takes the guest from its lowest site to a site at least 10 Å away, and counts from the lowest site. The search, in r²SCAN, pulled the guest from the low sites in many directions, ran elastic bands between some of them, converged the saddles that mattered, and relaxed to both sides of each. The other methods were run only at the first site and r²SCAN's one or two highest tops, so they can miss their own highest. It's that atom's own barrier, with no field and no other defect. The charge is the whole cell's, and the barrier has no correction for its images. The film's strain energy is that of its atoms as they stand, with the guest taken away, over the untouched film. Its lasting change compares the last site with the first, each emptied and relaxed. Two of the film's atoms count as bonded up to 0.33 Å over their covalent radii's sum, unless both are Si, Ge, B or P and they share two or more N, O or C neighbours. A bond is listed as broken or made only if their distance also changes by over 0.5 Å, and a metal's contacts with metals, Si or Ge aren't listed.", "this_charge's_mean_energy_over_the_stablest_at_mid-gap_eV": {"r²SCAN": 0.0, "HSE06": 0.0}, "mean_barrier_eV": {"r²SCAN": 4.9, "r²SCAN+rVV10": 4.93, "PBEsol": 4.76, "HSE06": 4.84, "DD-PBE0": 4.86}, "methods_spread_percent_of_r²SCAN's": 3, "methods_agree_on_the_cells'_order": true, "rates": {"about": "log₁₀ of the rate a second of such a move, from each method's mean barrier, with an assumed prefactor of 10¹³ a second, no field, and the film and the charge unchanged. An error of 0.2 eV is 1.5 powers of ten at 400 °C.", "100 °C": {"r²SCAN": -53.2, "r²SCAN+rVV10": -53.6, "PBEsol": -51.3, "HSE06": -52.4, "DD-PBE0": -52.6, "r²SCAN's_slowest_and_fastest_cells": [-55.5, -50.8]}, "400 °C": {"r²SCAN": -23.7, "r²SCAN+rVV10": -23.9, "PBEsol": -22.6, "HSE06": -23.2, "DD-PBE0": -23.4, "r²SCAN's_slowest_and_fastest_cells": [-25.0, -22.4]}}, "by_cell": {"cell 1": {"search": "9 paths that a learned potential proposed, 368 pulls and 26 bands met 321 sites and 34 converged saddles, in 23,133 force calls, of which the last 3,510 gained little or nothing.", "barrier_eV": {"r²SCAN": 4.72, "r²SCAN+rVV10": 4.77, "PBEsol": 4.53, "HSE06": 4.65, "DD-PBE0": 4.67}, "r²SCAN": {"lowest_site": {"film's_bonds_changed": {"broken": {"Al–O": 9, "Zr–O": 16}, "made": {"Al–O": 11, "Zr–O": 16}}, "neighbours_Å": "O 1.98, O 2.08, O 2.11, O 2.12, O 2.16, O 2.23", "guest's_Bader_charge_e": 1.93, "cell's_moment_μB": 3.0, "guest's_Hirshfeld_moment_μB": 2.21, "highest_filled_level": {"over_the_film's_valence_edge_eV": 1.47, "share_on_the_guest": 0.58}, "lowest_empty_level": {"over_the_film's_valence_edge_eV": 3.16, "share_on_the_guest": 0.42}, "film's_strain_energy_eV": 5.26, "atoms_within_3.6_Å_of_the_guest_xyz": "O 1.83 -0.40 -0.66; O 0.78 1.73 0.85; O -1.75 0.37 1.12; O -0.53 0.44 -2.00; O -0.67 -1.92 -0.72; O 0.81 -0.48 2.02; Zr -2.12 -1.60 1.13; Zr 2.78 -0.04 1.14; Al -0.77 -1.44 -2.52; Zr 0.00 1.30 2.86; O -2.09 2.44 -0.35; Zr -2.52 1.30 -1.98; O -0.86 -2.46 2.38"}, "highest_top": {"distance_from_the_lowest_site_Å": 10.0, "film's_bonds_changed_since_then": {"broken": {"Al–O": 12, "Zr–O": 16}, "made": {"Al–O": 9, "Zr–O": 18}}, "neighbours_Å": "O 1.94, O 1.95, O 1.99, O 2.23, O 2.52, O 2.61, Al 2.76", "guest's_Bader_charge_e": 1.73, "cell's_moment_μB": 3.0, "guest's_Hirshfeld_moment_μB": 2.19, "highest_filled_level": {"over_the_film's_valence_edge_eV": 0.92, "share_on_the_guest": 0.63}, "lowest_empty_level": {"over_the_film's_valence_edge_eV": 2.26, "share_on_the_guest": 0.53}, "film's_strain_energy_eV": 6.38, "atoms_within_3.6_Å_of_the_guest_xyz": "O 0.62 -0.82 1.65; O -1.74 0.77 -0.42; O -0.03 -0.54 -1.91; O 2.08 -0.74 -0.32; O 1.36 1.53 1.47; O 0.53 2.35 -1.00; Al 2.32 -0.09 1.37; Al -0.35 2.20 1.63; Al 1.54 -1.38 -1.85; O -1.43 1.02 2.20; O -1.79 -1.49 1.82; Zr -0.36 -2.71 1.13; Zr -1.12 1.43 -2.39; Al -0.78 -0.48 3.11; Al -3.29 0.59 0.38; O 0.81 -2.93 -1.81"}, "hops": [{"top_eV": 4.16, "top_is": "the highest point of a pull or a band, as no saddle converged", "neighbours_at_the_top_Å": "O 2.04, O 2.08, O 2.15, O 2.21, O 2.25, O 2.36, O 2.62, O 2.72", "next_site_eV": 2.55, "neighbours_there_Å": "O 2.00, O 2.05, O 2.07, O 2.13, O 2.15, O 2.21", "guest_moves_Å": 2.5, "film's_largest_move_Å": 2.3, "lesser_sites_passed": 4}, {"top_eV": 4.2, "neighbours_at_the_top_Å": "O 1.96, O 2.03, O 2.10, O 2.12, O 2.35, O 2.53, O 2.61", "next_site_eV": 2.77, "neighbours_there_Å": "O 1.98, O 1.99, O 2.05, O 2.17, O 2.22, O 2.25", "guest_moves_Å": 1.4, "film's_largest_move_Å": 2.5, "lesser_sites_passed": 3}, {"top_eV": 4.51, "top_is": "the highest point of a pull or a band, as no saddle converged", "neighbours_at_the_top_Å": "O 2.01, O 2.02, O 2.09, O 2.16, O 2.51, O 2.72", "next_site_eV": 2.06, "neighbours_there_Å": "O 2.05, O 2.07, O 2.08, O 2.14, O 2.14, O 2.21", "guest_moves_Å": 4.7, "film's_largest_move_Å": 1.8, "lesser_sites_passed": 4}, {"top_eV": 4.3, "top_is": "the highest point of a pull or a band, as no saddle converged", "neighbours_at_the_top_Å": "O 1.99, O 2.05, O 2.09, O 2.12, O 2.42, O 2.65", "next_site_eV": 1.66, "neighbours_there_Å": "O 2.01, O 2.06, O 2.08, O 2.10, O 2.23, O 2.62", "guest_moves_Å": 1.6, "film's_largest_move_Å": 2.1, "lesser_sites_passed": 4}, {"top_eV": 4.26, "neighbours_at_the_top_Å": "O 2.00, O 2.00, O 2.13, O 2.15, O 2.17, O 2.44", "next_site_eV": 2.29, "neighbours_there_Å": "O 2.03, O 2.05, O 2.06, O 2.10, O 2.13, O 2.19", "guest_moves_Å": 1.8, "film's_largest_move_Å": 1.3, "lesser_sites_passed": 2}, {"top_eV": 4.72, "neighbours_at_the_top_Å": "O 1.94, O 1.95, O 1.99, O 2.23, O 2.52, O 2.61, Al 2.76", "next_site_eV": 3.69, "neighbours_there_Å": "O 2.01, O 2.02, O 2.06, O 2.08, O 2.11, O 2.12, Al 2.53", "guest_moves_Å": 2.3, "film's_largest_move_Å": 0.8, "lesser_sites_passed": 1}], "film's_bonds_changed_at_the_end": {"broken": {"Al–O": 8, "Zr–O": 14}, "made": {"Al–O": 8, "Zr–O": 14}}, "lasting_change_in_the_film_eV": -0.67}}, "cell 2": {"search": "9 paths that a learned potential proposed, 290 pulls and 23 bands met 256 sites and 49 converged saddles, in 18,996 force calls, of which the last 1,563 gained little or nothing.", "barrier_eV": {"r²SCAN": 5.07, "r²SCAN+rVV10": 5.1, "PBEsol": 4.99, "HSE06": 5.03, "DD-PBE0": 5.05}, "r²SCAN": {"lowest_site": {"film's_bonds_changed": {"broken": {"Al–O": 4, "Zr–O": 8}, "made": {"Al–O": 4, "Zr–O": 9}}, "neighbours_Å": "O 2.01, O 2.04, O 2.13, O 2.13, O 2.19, O 2.22", "guest's_Bader_charge_e": 1.93, "cell's_moment_μB": 3.0, "guest's_Hirshfeld_moment_μB": 2.3, "highest_filled_level": {"over_the_film's_valence_edge_eV": 1.59, "share_on_the_guest": 0.64}, "lowest_empty_level": {"over_the_film's_valence_edge_eV": 3.45, "share_on_the_guest": 0.36}, "film's_strain_energy_eV": 5.51, "atoms_within_3.6_Å_of_the_guest_xyz": "O 0.99 1.17 -1.30; O -1.38 1.44 0.43; O 1.74 -1.17 -0.33; O 1.17 0.26 1.76; O -1.47 -0.01 -1.62; O -0.70 -1.63 1.33; Al -2.53 1.19 -0.89; Zr 0.72 -2.84 0.48; Zr 2.77 0.20 -1.88; Zr 0.29 -1.16 3.20; Zr 3.19 -0.70 1.20; Zr -1.71 2.02 2.30; Al -1.24 -0.62 -3.22; O 3.27 1.30 0.56"}, "highest_top": {"distance_from_the_lowest_site_Å": 9.4, "film's_bonds_changed_since_then": {"broken": {"Al–O": 8, "Zr–O": 8}, "made": {"Al–O": 8, "Zr–O": 6}}, "neighbours_Å": "O 2.01, O 2.03, O 2.20, O 2.22, O 2.27, O 2.67, O 2.78", "guest's_Bader_charge_e": 1.87, "cell's_moment_μB": 3.0, "guest's_Hirshfeld_moment_μB": 2.32, "highest_filled_level": {"over_the_film's_valence_edge_eV": 1.36, "share_on_the_guest": 0.63}, "lowest_empty_level": {"over_the_film's_valence_edge_eV": 3.27, "share_on_the_guest": 0.57}, "film's_strain_energy_eV": 8.32, "atoms_within_3.6_Å_of_the_guest_xyz": "O 1.24 -0.88 1.31; O 0.96 -1.24 -1.29; O 0.45 2.15 -0.18; O -2.10 -0.28 -0.66; O -1.07 1.23 1.58; O -0.96 -2.41 0.60; O -0.33 1.25 -2.47; Al -2.63 0.52 0.85; Al -1.97 0.71 -2.09; Zr 2.67 -1.38 -0.09; Al -0.58 2.77 -1.46; Zr -0.58 -1.97 2.49; O -2.40 -0.94 2.03; Zr 2.25 0.25 2.77; O 0.28 -0.36 3.57"}, "hops": [{"top_eV": 3.62, "neighbours_at_the_top_Å": "O 1.95, O 1.99, O 2.10, O 2.16, O 2.56, O 2.65, O 2.72, Zr 2.81", "next_site_eV": 2.81, "neighbours_there_Å": "O 1.95, O 1.99, O 2.07, O 2.11, O 2.14", "guest_moves_Å": 2.6, "film's_largest_move_Å": 0.8, "lesser_sites_passed": 1}, {"top_eV": 3.3, "neighbours_at_the_top_Å": "O 1.98, O 2.06, O 2.06, O 2.22, O 2.28, O 2.30", "next_site_eV": 2.44, "neighbours_there_Å": "O 2.04, O 2.06, O 2.08, O 2.10, O 2.18, O 2.27", "guest_moves_Å": 1.4, "film's_largest_move_Å": 0.7}, {"top_eV": 5.01, "neighbours_at_the_top_Å": "O 2.01, O 2.05, O 2.12, O 2.14, O 2.15", "next_site_eV": 4.2, "neighbours_there_Å": "O 2.06, O 2.09, O 2.14, O 2.15, O 2.19, O 2.60", "guest_moves_Å": 2.7, "film's_largest_move_Å": 1.4, "lesser_sites_passed": 3}, {"top_eV": 4.79, "neighbours_at_the_top_Å": "O 2.04, O 2.11, O 2.23, O 2.24, O 2.24, O 2.46", "next_site_eV": 3.68, "neighbours_there_Å": "O 2.07, O 2.08, O 2.09, O 2.11, O 2.19, O 2.21", "guest_moves_Å": 1.6, "film's_largest_move_Å": 0.9, "lesser_sites_passed": 1}, {"top_eV": 4.18, "neighbours_at_the_top_Å": "O 1.96, O 2.07, O 2.08, O 2.09, O 2.40, O 2.56, O 2.65", "next_site_eV": 3.09, "neighbours_there_Å": "O 1.95, O 1.99, O 2.13, O 2.14, O 2.23, O 2.38", "guest_moves_Å": 0.7, "film's_largest_move_Å": 1.1}, {"top_eV": 5.07, "neighbours_at_the_top_Å": "O 2.01, O 2.03, O 2.20, O 2.22, O 2.27, O 2.67, O 2.78", "next_site_eV": 2.04, "neighbours_there_Å": "O 2.02, O 2.08, O 2.10, O 2.16, O 2.17, O 2.24", "guest_moves_Å": 4.5, "film's_largest_move_Å": 1.0, "lesser_sites_passed": 3}], "film's_bonds_changed_at_the_end": {"broken": {"Al–O": 7, "Zr–O": 5}, "made": {"Al–O": 8, "Zr–O": 3}}, "lasting_change_in_the_film_eV": 0.76}}}, "doubts": ["Some of these results are doubtful; see the notes after them."], "notes_on_the_results": {"doubts": ["The search in cell 2 was still finding lower chains or sites near its end."]}, "run_times": ["further relaxations at one charge, in r²SCAN at the searches' cutoff, in our DFT code, 2 runs (111 atoms): 1,550 to 2,704 s each on 16 vCPUs (Intel Xeon, Intel Xeon 6975P-C).", "a stretch of the search for hops, in r²SCAN at the searches' cutoff, in our DFT code, 6 runs (111 atoms): 269 to 2,284 s each on one H100.", "searches for saddles and their ends with a learned potential, and not DFT, 4 runs (111 atoms): 820 to 965 s each on one shared H100.", "saddles from proposed paths, in r²SCAN at the searches' cutoff, in our DFT code, 2 runs (111 atoms): 450 to 480 s each on one H100.", "bands that could complete a lower chain, in r²SCAN at the searches' cutoff, in our DFT code, 3 runs (111 atoms): 74 to 107 s each on one H100.", "single points in r²SCAN, with the search for lower states, in our DFT code, 8 runs (110 to 111 atoms): 107 to 694 s each on 8 vCPUs (AMD EPYC 9755, Intel Xeon 6975P-C).", "single points in r²SCAN, then r²SCAN+rVV10, then PBEsol, with the search for lower states, in our DFT code, 5 runs (111 atoms): 150 to 398 s each on 8 vCPUs (AMD EPYC, AMD EPYC 9755, Intel Xeon Platinum 8488C).", "single points in HSE06, then DD-PBE0, with the search for lower states, in our DFT code, 5 runs (111 atoms): 29 to 42 s each on one H100.", "relaxations of the film with the guest taken out, in r²SCAN at the searches' cutoff, in our DFT code, 2 runs (110 atoms): 274 to 315 s each on 4 vCPUs (AMD EPYC 9755).", "a stretch of the search for hops, in r²SCAN at the searches' cutoff, in our DFT code (111 atoms): 7,711 s on 16 vCPUs (Intel Xeon 6975P-C)."]}